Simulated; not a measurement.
{"formula": "K2NaLiTe2", "space_group": "Ibam", "property": "orbital make-up of the electronic states", "method": {"name": "r²SCAN+rVV10, with Löwdin's projections of the states", "program": "our DFT code", "known_error": "In our tests on 61 crystals, our DFT code and VASP agreed within 0.05 eV on a centre and 1 point on a share nine times in ten, but another choice of orbitals often changes a share by 10 to 60% of itself, and typically moves a centre by 0.1 eV, or by 0.3 for an early metal's d and 0.7 for a metal's p."}, "notes": ["Our DFT code projects the states on free atoms' orbitals, made orthogonal by Löwdin's method, and our own script averages over energy, so counts and shares are approximate.", "A shell's centre is the mean energy of the middle 80% of its filled states, over all its element's atoms, and its marks are the means around their 10% and 90% points. Its count includes its share of the bonds, so a formally empty shell has one too.", "Energies are from the valence-band top, and states are counted down to −17 eV. A shell may have gaps between its marks, so its centre is a mean and needn't be a level. Weight in a distant band can pull a mark far out, and the centre too.", "The shares of the highest filled and the lowest empty state are means over any states that are degenerate with them. Those within 0.3 eV can differ, since a flatter band nearby can outweigh that state.", "These states are calculated without spin–orbit coupling, which would split Te 5p.", "The remaining notes are on the crystal's structure and ground state.", "The gap in r²SCAN+rVV10 is typically 20 to 30% too narrow, by our tests.", "With spin–orbit coupling a gap in r²SCAN+rVV10 is usually too narrow, so it needn't be nearer the real one than the gap without."], "caution": "Some of these results are doubtful; see the notes after them.", "structure": {"cell": {"a": 6.986, "b": 15.762, "c": 6.945}, "sites": [["K", "8j", 0.2474, 0.1707, 0], ["Na", "4a", 0, 0, 0.25], ["Li", "4b", 0.5, 0, 0.25], ["Te", "8j", 0.231, 0.3938, 0]], "relaxed_in": "r²SCAN+rVV10", "starting_structure": "a calculated one from the Alexandria database"}, "values": {"filled_shells": {"K 3p": {"electrons_per_atom": 6.0, "centre_eV": -13.69, "lower_mark_eV": -13.7, "upper_mark_eV": -13.6}, "Te 5s": {"electrons_per_atom": 1.8, "centre_eV": -9.3, "lower_mark_eV": -9.5, "upper_mark_eV": -9.2}, "Te 5p": {"electrons_per_atom": 5.3, "centre_eV": -0.86, "lower_mark_eV": -1.7, "upper_mark_eV": -0.3}}, "shares_within_0.3_eV_of_the_valence_band_top_percent": {"Te 5p": 97, "the rest": 3}, "shares_within_0.3_eV_of_the_conduction_band_bottom_percent": {"Te 5s": 27, "Te 5p": 5, "the rest": 68}, "shares_of_the_highest_filled_state_percent": {"Te 5p": 98, "the rest": 2}, "shares_of_the_lowest_empty_state_percent": {"Te 5s": 30, "the rest": 70}}, "ground_state": {"method": "r²SCAN+rVV10", "program": "our DFT code", "energy_above_hull_meV_per_atom": 16, "magnetic_order": "none"}, "notes_on_the_results": {"notes": ["The highest energy at which K 3p holds most of the states is −13.61 eV, and the next band begins 3.95 eV above that.", "The rest of the states lies in shells that aren't named, such as most elements' outer s, or in no orbital, as between the atoms. At the conduction-band bottom it is so large that the named shells are a poor description. Most metals' empty p shells aren't projected on, so their neighbours' counts and shares take in part of that weight."]}, "run_times": {"this_property": ["Our DFT code, r²SCAN+rVV10 single point with density of states (12 atoms, 4×4×4 k-mesh, 9×9×9 k-mesh for the density of states): 43 s on 16 vCPUs (Intel Xeon)."]}}